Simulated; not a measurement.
{"formula": "Y2Ru3", "space_group": "Cmce", "property": "Bader charges", "method": {"name": "r²SCAN, with Bader's analysis of the density", "program": "our DFT code", "known_error": "In our tests on over 100 crystals, our DFT code's and VASP's mean charges of an element differed by 0.01 e in the median, and by about 0.3 e at most, in perchlorates, where our DFT code's match a calculation with all the electrons."}, "notes": ["Sites are numbered by element in the order of the structure's list, and are given only where an element's atoms differ by 0.05 e or more.", "A Bader charge is not an oxidation state: in a salt it's usually smaller, and in an alloy it also counts how the atoms share the space.", "Our own script averages the atoms' charges, and gives any maximum of the density on a bond between two like atoms of a non-metal or metalloid to those atoms.", "Electrons between the atoms, as in an electride, count as an atom's unless the density has a maximum there."], "structure": {"cell": {"a": 5.868, "b": 9.54, "c": 7.139}, "sites": [["Y", "8f", 0, 0.1673, 0.4016], ["Ru", "4a", 0, 0, 0], ["Ru", "8e", 0.25, 0.4209, 0.25]], "relaxed_in": "r²SCAN", "starting_structure": "a calculated one from the Alexandria database"}, "values": {"mean_charges_e": {"Y": 1.64, "Ru": -1.09}, "charges_of_unlike_sites_e": {"Ru1": -0.82, "Ru2": -1.23}, "mean_basin_volumes_Å3": {"Y": 15.6, "Ru": 22.9}}, "ground_state": {"method": "r²SCAN", "program": "our DFT code", "energy_above_hull_meV_per_atom": 61, "magnetic_order": "none"}, "run_times": {"this_property": ["Our DFT code, r²SCAN single point with Bader charges (10 atoms, 480 k-points): 37 s on 4 vCPUs (AMD EPYC)."]}}